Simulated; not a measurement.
{"formula": "YAgSe2", "space_group": "R-3m", "property": "Bader charges", "method": {"name": "r²SCAN+rVV10, with Bader's analysis of the density", "program": "our DFT code", "known_error": "In our tests on over 100 crystals, our DFT code's and VASP's mean charges of an element differed by 0.01 e in the median, and by about 0.3 e at most, in perchlorates, where our DFT code's match a calculation with all the electrons."}, "notes": ["A Bader charge is not an oxidation state: in a salt it's usually smaller, and in an alloy it also counts how the atoms share the space.", "Our own script averages the atoms' charges, and gives any maximum of the density on a bond between two like atoms of a non-metal or metalloid to those atoms.", "The remaining notes are on the crystal's structure and ground state.", "r²SCAN+rVV10 puts Cu's and Ag's filled d levels too high, so such a compound's gap is typically 0.6 to 1.1 eV too narrow, and can close."], "caution": "The crystal's structure or ground state is in some doubt; see the notes after the results.", "structure": {"cell": {"a": 4.178, "c": 23.793}, "sites": [["Ag", "3a", 0, 0, 0], ["Y", "3b", 0, 0, 0.5], ["Se", "6c", 0, 0, 0.103]], "relaxed_in": "r²SCAN+rVV10", "starting_structure": "a calculated one from the Alexandria database"}, "values": {"mean_charges_e": {"Ag": 0.31, "Y": 1.98, "Se": -1.15}, "mean_basin_volumes_Å3": {"Ag": 33.1, "Y": 15.1, "Se": 35.8}}, "ground_state": {"method": "r²SCAN+rVV10", "program": "our DFT code", "energy_above_hull_meV_per_atom": 122, "magnetic_order": "none"}, "notes_on_the_results": {"notes": ["The remaining notes are on the crystal's structure and ground state.", "The crystal lies 122 meV per atom above another structure of this formula, one built by analogy with a form of YAgTe₂, in space group P-42_1m.", "Another structure of this formula, one from the Materials Project in space group P2_12_12_1, lies 109 meV per atom below the crystal."]}, "run_times": {"this_property": ["Our DFT code, r²SCAN+rVV10 single point with Bader charges (4 atoms, 392 k-points): 22 s on 4 vCPUs (Intel Xeon)."]}}